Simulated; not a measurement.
{"formula": "FeAl5", "space_group": "Pmma", "property": "magnetic ordering temperature, exchange couplings and magnons", "method": {"name": "r²SCAN linear response, with a classical Monte Carlo", "program": "The DFT code and UppASD 6.0.2"}, "notes": ["The spins are turned slightly, with all the electrons free to relax, and the energy is mapped on E = −Σ J e·e over pairs of unit vectors, so a positive J favours parallel spins.", "The Curie–Weiss temperature is much rougher than an ordering temperature, and can have the wrong sign where couplings compete.", "A coupling's neighbours are the number of such pairs that an atom of its first site has, on average.", "The remaining notes are on the crystal's structure and ground state.", "r²SCAN puts the magnetic metals Cr, Fe and Co too low in energy beside many of their compounds, so one that has been made can seem unstable, most of all where that element is among its competing phases.", "r²SCAN can give a metal moments that are too large, or that the real one lacks, and can choose the wrong order."], "caution": "Some of these results are doubtful; see the notes after them.", "structure": {"cell": {"a": 8.212, "b": 3.192, "c": 6.895}, "sites": [["Fe", "2e", 0.25, 0, 0.1886], ["Al", "2a", 0, 0, 0], ["Al", "2e", 0.25, 0, 0.5506], ["Al", "2f", 0.25, 0.5, 0.9035], ["Al", "4j", 0.0465, 0.5, 0.3143]], "relaxed_in": "r²SCAN", "starting_structure": "a calculated one from the Alexandria database"}, "values": {"neel_temperature_K": 162, "mean_field_temperature_K": 237, "curie_weiss_temperature_K": 15, "model_keeps_the_order": true, "magnon_bandwidth_meV": 307, "fastest_magnon_speed_km_per_s": 72, "slowest_magnon_speed_km_per_s": 46, "mean_spins_with_what_they_induce_μB": {"Fe": 0.7}, "chief_couplings": [{"pair": "Fe–Fe", "distance_Å": 3.19, "neighbours": 2, "spins": "parallel", "J_meV": 19.6}, {"pair": "Fe–Fe", "distance_Å": 5.81, "neighbours": 4, "spins": "opposed", "J_meV": -1.9}, {"pair": "Fe–Fe", "distance_Å": 5.94, "neighbours": 2, "spins": "opposed", "J_meV": 1.4}, {"pair": "Fe–Fe", "distance_Å": 6.74, "neighbours": 4, "spins": "opposed", "J_meV": -1.1}, {"pair": "Fe–Fe", "distance_Å": 6.9, "neighbours": 2, "spins": "parallel", "J_meV": -1.0}, {"pair": "Fe–Fe", "distance_Å": 8.02, "neighbours": 4, "spins": "opposed", "J_meV": -2.5}, {"pair": "Fe–Fe", "distance_Å": 10.35, "neighbours": 2, "spins": "opposed", "J_meV": -1.5}]}, "ground_state": {"method": "r²SCAN", "program": "dft", "energy_above_hull_meV_per_atom": 84, "magnetic_order": "antiferromagnetic"}, "notes_on_the_results": {"notes": ["In this calculation it is a metal.", "All of one atom's couplings add up to: Fe +61.2 meV. In such a sum each counts as positive where it favours this order. The model fades them out between 12 and 24 Å, and each sum is of the faded ones, though the chief couplings are given whole. In the model, parallel spins lie 29 meV per spin above this order, with the structure held.", "In the model this order is stable against every small turn, so no spiral, canting or other order lies lower.", "Moments this small change their size as they turn, which the model leaves out, so the temperatures may be wrong by a factor of two or more.", "The magnons are from linear spin-wave theory without anisotropy. The higher magnons would be broadened by the electrons' spin flips. The model holds these small moments at a fixed size, so its magnons may be far off.", "The response is on a k-mesh of 512 points, with a smearing of 0.1 eV.", "A metal's distant couplings converge slowly. In our test on 142 metals of up to 16 atoms, by the force theorem, a k-mesh 1.5 times as fine, with the couplings faded out by 36 Å, changed the mean-field temperature by a median 1%. It changed those stiffnesses and magnon speeds that we would give as values by a median 3%, and one in ten by over 14%, and it reversed the order's stability against small turns in 9 of the metals.", "The remaining notes are on the crystal's structure and ground state.", "Another structure of this formula, one from Alexandria in space group I4/mcm, lies 31 meV per atom below the crystal."]}, "run_times": {"this_property": ["r²SCAN single point (12 atoms, 84 k-points, spin-polarised, light settings): 14 s on 4 vCPUs (AMD EPYC).", "r²SCAN single point with exchange couplings (12 atoms, 512 k-points, spin-polarised): 9.0 min on 16 vCPUs (Intel Xeon).", "UppASD, classical Heisenberg Monte Carlo temperature scan with the model's ground state and spin waves (2 spins and 650 couplings per cell, supercells of some thousands of spins): 4.9 min on 2 vCPUs (AMD EPYC).", "Together these used 2.6 vCPU-hours."]}}